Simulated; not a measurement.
{"formula": "U3TiSb5", "space_group": "P6_3/mcm", "property": "plasma frequency and Fermi velocity", "method": {"name": "r²SCAN+rVV10", "program": "The DFT code and BoltzTraP2 26.3.1", "known_error": "In our tests on 28 metals, its plasma frequencies missed the measured ones by 13% in the median and were mostly too high, most of all in the magnets Fe and FeSn, at 1.7 and 2.6 times the measured."}, "notes": ["BoltzTraP2 interpolated the bands from 704 irreducible k-points. The sums over the Fermi surface are at 300 K, without spin–orbit coupling. The plasma frequency is Drude's, unscreened. All electrons are taken to have one mean free path λ, which isn't calculated. Correlations that make electrons heavier are left out.", "In reality an actinide's 5f bands are much changed by spin–orbit coupling and by correlation, which are left out, so these figures are only a rough guide wherever those bands reach the Fermi level.", "These are the figures of the magnetic order that is given, and can change much with that order.", "The remaining notes are on the crystal's structure and ground state.", "A partly filled 5f shell has several states in r²SCAN, and a calculation can end in one that is up to 0.1 eV per atom above the lowest, with another gap and another ranking of the magnetic orders. In our tests, r²SCAN's volumes for metals with moments on uranium ran from 4% too small to 7% too large.", "DFT can miss strong correlation in the 5f bands of uranium, so the real states at the Fermi level may be quite different.", "r²SCAN+rVV10 can give a metal moments that are too large, or that the real one lacks, and can choose the wrong order."], "caution": "The crystal's structure or ground state is in some doubt; see the notes after the results.", "structure": {"cell": {"a": 9.236, "c": 6.137}, "sites": [["U", "6g", 0.3869, 0, 0.25], ["Ti", "2b", 0, 0, 0], ["Sb", "4d", "1/3", "2/3", 0], ["Sb", "6g", 0.7406, 0, 0.25]], "relaxed_in": "r²SCAN+rVV10", "starting_structure": "a calculated one from the Materials Project"}, "values": {"plasma_frequency_eV": 2.42, "rms_fermi_velocity_1e5_m_per_s": 2.9, "resistivity_times_mean_free_path_1e-16_ohm_m2": 32.0, "lowest_plasma_frequency_eV": 1.78, "highest_plasma_frequency_eV": 3.35, "resistivity_times_mean_free_path_along_best_axis_1e-16_ohm_m2": 18.6, "resistivity_times_mean_free_path_along_worst_axis_1e-16_ohm_m2": 50.0, "spin_polarisation_of_current_percent": -39}, "ground_state": {"method": "r²SCAN+rVV10", "program": "dft", "energy_above_hull_meV_per_atom": 0, "magnetic_order": "ferromagnetic", "kind_of_order_is_decided_in_this_method": false}, "notes_on_the_results": {"notes": ["The plasma frequency is 1.78 eV in the ab plane and 3.35 along c, with a root mean square of 2.42.", "The resistivity times λ is 50.0 × 10⁻¹⁶ Ω m² in the ab plane and 18.6 along c, with a harmonic mean of 32.0.", "The mean plasma frequency is 1.33 eV for the majority spin and 2.02 eV for the minority spin, which add in squares. In these sums the two spins have 0.50 and 0.17 states per eV and atom, with root-mean-square velocities of 1.84 and 4.86 × 10⁵ m/s. With one relaxation time, the current's spin polarisation is 39%, in favour of the minority spin.", "The remaining notes are on the crystal's structure and ground state.", "The ground state's moments on uranium are the spins alone, without the orbital moments that spin–orbit coupling brings. The real moments on uranium, and their order, may be quite different, and in many such metals they vanish.", "The magnetic order is undecided, since the lowest states are too close to rank with confidence."]}, "run_times": {"this_property": ["r²SCAN+rVV10 single point with band energies, 22 runs (18 atoms, 288 k-points, spin-polarised): from 1.9 min (bands at 25 k-points) to 6.7 min (bands at 352 k-points) on 16 vCPUs (AMD EPYC), summing to 1.8 h.", "BoltzTraP2, band interpolation and Boltzmann transport, 5 runs (18 atoms): from 9 s (22 bands, 112 irreducible k-points) to 23 s (24 bands, 704 irreducible k-points) on 4 vCPUs (AMD EPYC), summing to 61 s.", "Together these used 29 vCPU-hours."]}}